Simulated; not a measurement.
{"formula": "Ba4SrIn5Sn", "space_group": "P-6m2", "property": "Mössbauer parameters", "of": {"nucleus": "119Sn"}, "method": {"name": "r²SCAN", "program": "dft", "known_error": "In our tests its isomer shifts missed 27 measured ones by 0.12 mm/s on average, and its splittings were typically a quarter off, and too large for tin(II)."}, "notes": ["The parameters are for atoms at rest. Velocities are for the γ ray of 23.87 keV. The splitting has the sign of eQVzz, for the excited level's tabulated quadrupole moment Q of −132 mb (Stone, IAEA, INDC(NDS)-0833, 2021).", "The isomer shift is against CaSnO₃ or SnO₂, from the density at the nucleus by a straight line that is fitted to the measured shifts of 27 sites. How well it ranks similar crystals hasn't been tested.", "Spin–orbit coupling is left out, which can move the gradients at and beside In and Sn. In our tests it moved some heavy elements' by next to nothing, and Bi's in Bi₂Se₃ by over half."], "structure": {"cell": {"a": 6.294, "c": 11.375}, "sites": [["Ba", "2g", 0, 0, 0.3225], ["Ba", "2h", "1/3", "2/3", 0.1959], ["Sr", "1e", "2/3", "1/3", 0], ["In", "2i", "2/3", "1/3", 0.2982], ["In", "3k", 0.4917, 0.5083, 0.5], ["Sn", "1a", 0, 0, 0]], "relaxed_in": "r²SCAN", "starting_structure": "a calculated one from the Open Quantum Materials Database"}, "values": {"sites": {"Sn": {"isomer_shift_mm_per_s": 1.98, "quadrupole_splitting_mm_per_s": 0.34, "Vzz_1e21_V_per_m2": -4.15, "asymmetry": 0, "Vzz_axis": "along c (towards a neighbouring Ba)"}}}, "ground_state": {"method": "r²SCAN", "program": "dft", "energy_above_hull_meV_per_atom": 50, "magnetic_order": "none"}, "notes_on_the_results": {"notes": ["By Löwdin's projections, Sn's valence shell holds 1.46 s and 3.19 p electrons, of which the p orbital along the axis of Vzz holds 1.03 electrons, and the two across it 1.08 each on average. These counts move charge from anions to cations, so they compare only between sites with like neighbours, and to about 0.03 electron. In our tests an imbalance of under 0.2 electron followed the gradient poorly. In a few test crystals an s electron was worth about +3.6 mm/s of shift, and a p electron −0.4."]}, "run_times": {"this_property": ["r²SCAN single point with electric field gradients (11 atoms, 600 k-points): 16 s on 16 vCPUs (AMD EPYC).", "r²SCAN single point with electric field gradients (11 atoms, 320 k-points): 33 s on 4 vCPUs (AMD EPYC).", "r²SCAN single point (11 atoms, 320 k-points): 32 s on 4 vCPUs (AMD EPYC).", "Together these used 8.6 vCPU-minutes."]}}